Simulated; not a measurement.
{"formula": "CrTiV2O6", "space_group": "R3", "property": "magnetocrystalline anisotropy and orbital moments", "method": {"name": "r²SCAN with spin–orbit coupling, in the projected form, by second variation, without the spins' canting", "program": "dft", "known_error": "Our tests hardly cover such a crystal, and so don't give its error. r²SCAN has no unique form for spins that can tilt. On 60 random magnets with small cells, in the DFT code but with older PAW data and coarser k-meshes, the spin–orbit part in its multicollinear form, which we trust less, differed from the projected form's by a median of 21%, and had the other sign for 6."}, "notes": ["In the calculated order, spins are opposed in all of the Cr–V1 pairs at 2.76 Å and in all of the Cr–V2 pairs at 2.93 Å. An element's sites are numbered as they come in the structure. The real crystal's pattern can be another.", "The anisotropy is for 0 K, and includes the dipolar energy. We haven't tested the orbital moments against measurements.", "The remaining notes are on the crystal's structure and ground state.", "In our tests on oxides, the gap in r²SCAN with a U missed measured ones by 0.5 eV on average, and was about as often too wide as too narrow.", "r²SCAN+U can choose the wrong magnetic order, or give one to a crystal that really has none."], "caution": "Some of these results are doubtful; see the notes after them.", "structure": {"cell": {"a": 5.036, "c": 13.861}, "sites": [["Cr", "3a", 0, 0, 0], ["Ti", "3a", 0, 0, 0.4971], ["V", "3a", 0, 0, 0.1991], ["V", "3a", 0, 0, 0.6944], ["O", "9b", 0.0094, 0.6924, 0.5951], ["O", "9b", 0.0195, 0.3731, 0.7651]], "relaxed_in": "r²SCAN+U (U = 1 eV on Cr, 1.4 eV on Ti and 1 eV on V)", "starting_structure": "a calculated one from the Alexandria database"}, "values": {"anisotropy_constant_MJ_per_m3": -0.21, "anisotropy_energy_meV_per_magnetic_atom": -0.045, "easy_plane_at_right_angles_to": "c", "direction_is_clear_of_the_known_error": false, "orbital_moments_μB": {"spins along c": {"Cr": -0.023, "V2": -0.027, "V1": -0.022}, "spins along a": {"Cr": -0.023, "V2": -0.025, "V1": -0.032}}}, "ground_state": {"method": "r²SCAN+U", "program": "dft", "energy_above_hull_meV_per_atom": 14, "magnetic_order": "antiferromagnetic"}, "notes_on_the_results": {"notes": ["These values may be far off, even in sign, since it is an insulator whose V has 2 of one spin's d orbitals, and none of the other's, over 80% full.", "Spin–orbit coupling is added to the collinear state by second variation. In r²SCAN the spin moments within atomic spheres are Cr ±2.35, Ti ±0.05, V2 ±1.87, V1 ±1.49 μB. This calculation leaves out the U, so its moments and gap differ from the ground state's. The magnetic atoms are taken to be those of Cr, V2 and V1. Without spin–orbit coupling, and on a rough k-mesh, the gap is about 0.5 eV.", "The spins come out lying in the plane at right angles to c. Along c they cost 0.045 meV per magnetic atom more, so K = −0.212 MJ/m³. K is less than semilocal functionals usually miss by in an insulator, so which direction is easier isn't settled.", "In meV per magnetic atom, the energy along a less that along c is made of −0.040 from spin–orbit coupling in second variation and −0.004 from the dipolar fields between the atoms (without a sample's shape). Half the change in each element's spin–orbit energy is Cr −0.010, Ti +0.002, V −0.030, O −0.002. That splits what two elements cause together equally between them, and would add up to the first part if second order were exact.", "Orbital moments are means over a site's atoms, projected on orthogonalised (Löwdin) atomic orbitals, in second variation, and positive where parallel to the atom's spin.", "The dipolar part is summed over the spin density of the run without spin–orbit coupling. It leaves out each atom's field on itself, taking an atom to be all the points that lie nearest to it. With touching spheres as the atoms, it would be −0.005 meV per magnetic atom, in place of −0.004.", "In its projected form, r²SCAN sees the spin density only along the direction that is being tested, so a tilt of the spins away from that direction has no exchange field. Symmetry lets the spins cant when they lie along some of these directions. The projected form leaves out the energy of that canting, which can exceed the whole anisotropy, and reverse its sign. Second variation in the multicollinear form, which includes canting but can also give an ion a false anisotropy, above all one of spin ½, would make the whole energy along a less that along c −0.033 meV per magnetic atom, in place of −0.045.", "The finest k-mesh has 648 points, with a smearing of 0.05 eV. The directions are compared by their free energies at that smearing. The PAW data and the cutoff, of 594 eV, are the defaults of the DFT code.", "The remaining notes are on the crystal's structure and ground state.", "The crystal's relaxation began in space group P1 with 10 atoms in the primitive cell, and ended within 0.03 Å of the higher symmetry of space group R3.", "Another structure of this formula, one from our own calculations in space group R3 too but with its atoms arranged differently, lies 12 meV per atom below the crystal."]}, "run_times": {"this_property": ["r²SCAN single point (20 atoms, 81 k-points, spin-polarised): 54 s on 4 vCPUs (Intel Xeon).", "NumPy and SciPy, dipolar sum over the spin density: 20 s on 4 vCPUs (Intel Xeon).", "r²SCAN single point with force-theorem magnetic anisotropy, continued from the converged state, 3 runs (20 atoms, 81 k-points, spin-polarised): from 3.2 min to 12 min (648-point k-mesh for the non-self-consistent bands) on 4 vCPUs (Intel Xeon), summing to 26 min.", "Together these used 1.8 vCPU-hours."]}}